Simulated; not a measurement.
{"material": "amorphous Al₄₈Li₃₅Si₁₇ oxide", "family": "silicate glasses and oxynitrides", "design": {"base": "Al", "second": "Li", "second_percent": 35, "third": "Si", "third_percent": 17, "fourth": null, "fourth_percent": 0, "nitrogen": 0}, "nominal_atomic_percent": {"Al": 21.48, "Li": 15.66, "O": 55.26, "Si": 7.61}, "method": "One cell of this glass, which learned potentials quenched from the melt and DFT then relaxed. One cell's values scatter about the glass's. Springs kept the hot anions from pairing. So fast a quench leaves more disorder than a real glass has, and the composition may really crystallise or unmix. VASP then calculated the cells in r²SCAN+rVV10 at one k-point, without spin. A cell counts as relaxed if no force is over 0.15 eV/Å. A learned potential proposes how the ions follow a strain or a field, and directions in which it slides are pinned. That can leave one cell's modulus a fifth too high. The moduli are Voigt's averages, an upper bound. Neighbours are counted within 1.32 times the cation's usual distance to its three nearest anions, and their means are over the cations. The mean bond length averages each kind of bond's median. The formation energy is from the elements' crystals and molecules, whose runs had their own cutoff and k-meshes, with no correction. The electrons' responses are plain r²SCAN's. The spectrum is of independent electrons on a finer mesh, with the empty bands raised by HSE06's shift. Tauc's line is fitted where α is 30,000 to 200,000 per cm, and no gap is given where it ends well below the cells' lowest transitions. The index is at 633 nm, from ε∞ in a finite field, with that spectrum's dispersion.", "check_against_measurements": {"summary": "Against measurements on dense films and bulk glasses of oxides and oxynitrides, this method's mean error, and its root-mean-square error in a change, were: density 1% low and 5% (45 cases); Young's modulus 18% low and 21% (29 cases); index 1% high and 3% (34 cases); dielectric constant κ 3% low and 37% (76 cases); Tauc gap 13% low and 23% (31 cases, and 1 with no value). Over amorphous materials of all sorts, they were 1% high and 2% for 50 bond lengths, and 1% high and 13% for 53 coordination numbers. No formation energy or thermal conductivity was compared.", "properties": {"density": {"bar": "met", "least_change_taken_as_resolved": "12%"}, "Young's modulus": {"bar": "missed, with an error in a change of 21% (23% among films), against a bar of 11% and 64% for predicting no change", "least_change_taken_as_resolved": "26%"}, "refractive index": {"bar": "missed, with an error in a change of 4.1% among films, against a bar of 3.5% and 19% for predicting no change", "least_change_taken_as_resolved": "7%"}, "dielectric constant κ": {"bar": "missed, with an error in a change of 37% (45% among films), against a bar of 15% and 90% for predicting no change", "least_change_taken_as_resolved": "57%"}, "Tauc gap": {"bar": "missed, with an error in a change of 23%, against a bar of 9% and 39% for predicting no change", "least_change_taken_as_resolved": "26%"}, "mean bond length": {"bar": "missed, with an error in a change of 2.7% among films, against a bar of 2% and 22% for predicting no change", "least_change_taken_as_resolved": "4%"}, "mean coordination number": {"bar": "missed, with an error in a change of 13% (15% among films), against a bar of 10% and 69% for predicting no change", "least_change_taken_as_resolved": "17%"}}}, "atoms_in_the_cell": {"Al": 22, "Li": 16, "O": 57, "Si": 8}, "density_g_per_cm3": 2.577, "youngs_modulus_gpa": 93.554, "mean_coordination": 4.087, "mean_bond_length_angstrom": 1.812, "formation_energy_ev_per_atom": -2.956, "static_dielectric_constant": 8.423, "refractive_index": 1.587, "tauc_gap_ev": 5.954, "bulk_modulus_gpa": 56.08, "shear_modulus_gpa": 38.28, "electronic_dielectric_constant": 2.482, "hse06_gap_between_levels_at_gamma_ev": 5.584, "failures": [], "structure_from_the_learned_potential": {"cubic_cell_side_angstrom": 10.58, "positions_angstrom": {"Al": [[2.506, 1.392, 2.287], [10.374, 8.323, 9.642], [1.383, 5.71, 2.672], [2.171, 8.225, 4.464], [3.565, 5.939, 6.063], [4.169, 8.308, 7.077], [6.348, 7.883, 1.933], [8.816, 7.634, 6.684], [2.784, 8.209, 9.222], [8.712, 2.202, 0.921], [6.95, 10.153, 6.69], [1.31, 4.256, 7.527], [5.659, 4.072, 5.875], [8.903, 9.655, 1.428], [1.98, 1.369, 7.897], [0.501, 0.659, 10.534], [8.787, 2.629, 8.846], [6.241, 5.9, 7.626], [9.496, 5.67, 8.649], [7.502, 6.028, 4.348], [10.101, 7.647, 3.777], [0.902, 7.203, 6.903]], "Li": [[5.068, 9.25, 4.549], [1.277, 8.922, 1.628], [4.575, 0.188, 7.846], [8.742, 10.348, 4.745], [10.223, 9.898, 6.968], [5.437, 9.022, 10.106], [10.328, 0.751, 3.137], [8.754, 6.725, 1.189], [3.417, 1.492, 10.419], [6.604, 4.099, 9.414], [1.574, 6.108, 10.09], [4.278, 3.238, 8.222], [9.841, 4.744, 5.606], [2.58, 3.728, 4.391], [0.429, 3.914, 10.552], [7.543, 7.274, 9.693]], "O": [[1.907, 0.666, 9.508], [4.4, 4.844, 0.648], [5.108, 7.532, 0.738], [1.64, 5.077, 0.992], [7.741, 8.413, 0.967], [9.887, 1.252, 4.888], [1.513, 7.461, 3.003], [9.925, 6.142, 6.937], [9.204, 3.698, 1.69], [2.413, 3.05, 8.096], [0.436, 0.934, 7.243], [7.671, 6.937, 7.832], [8.69, 7.264, 4.86], [2.495, 9.902, 4.387], [3.825, 0.377, 1.702], [3.35, 6.585, 9.664], [2.352, 8.135, 7.488], [6.861, 6.548, 2.846], [1.414, 8.201, 10.298], [6.037, 0.072, 0.367], [7.455, 2.134, 10.087], [3.029, 4.973, 2.974], [8.474, 9.359, 6.497], [4.658, 0.677, 4.593], [6.508, 5.627, 5.708], [2.891, 2.791, 1.293], [8.734, 0.764, 1.817], [0.543, 4.96, 8.949], [9.992, 2.1, 10.159], [8.722, 1.999, 7.261], [9.431, 6.876, 9.984], [8.554, 4.603, 4.158], [5.719, 9.346, 2.695], [0.606, 7.931, 5.272], [6.696, 0.184, 8.361], [4.212, 9.114, 8.784], [9.945, 6.194, 2.55], [6.046, 5.949, 9.529], [4.66, 6.625, 7.286], [9.804, 9.099, 2.847], [7.081, 0.456, 5.142], [1.057, 0.657, 1.636], [9.929, 9.82, 10.5], [6.223, 2.906, 4.79], [10.372, 8.311, 7.894], [6.17, 1.358, 2.684], [5.42, 9.323, 6.417], [0.198, 3.395, 6.429], [8.485, 4.309, 9.016], [4.86, 1.775, 9.281], [5.878, 4.103, 7.632], [3.08, 0.794, 6.614], [0.552, 4.358, 3.576], [3.962, 4.339, 5.59], [3.569, 7.516, 5.207], [2.445, 1.836, 4.012], [1.901, 5.689, 6.631]], "Si": [[4.725, 6.233, 10.417], [6.094, 1.417, 4.329], [10.07, 1.91, 6.32], [3.083, 4.376, 1.472], [9.633, 4.576, 2.985], [6.234, 1.06, 9.628], [3.087, 0.693, 4.992], [5.4, 0.153, 1.906]]}}, "structure_relaxed_by_dft": {"cubic_cell_side_angstrom": 10.586, "positions_angstrom": {"Al": [[2.499, 1.39, 2.296], [10.376, 8.332, 9.648], [1.39, 5.723, 2.667], [2.172, 8.232, 4.463], [3.57, 5.944, 6.067], [4.173, 8.313, 7.088], [6.348, 7.885, 1.933], [8.827, 7.63, 6.682], [2.785, 8.225, 9.233], [8.712, 2.204, 0.918], [6.958, 10.151, 6.692], [1.307, 4.262, 7.533], [5.672, 4.077, 5.878], [8.897, 9.663, 1.423], [1.982, 1.366, 7.906], [0.497, 0.659, 10.538], [8.79, 2.632, 8.847], [6.253, 5.905, 7.631], [9.493, 5.681, 8.653], [7.515, 6.028, 4.344], [10.11, 7.653, 3.778], [0.907, 7.207, 6.911]], "Li": [[5.07, 9.238, 4.553], [1.266, 8.948, 1.639], [4.581, 0.183, 7.844], [8.755, 10.343, 4.747], [10.232, 9.899, 6.973], [5.46, 9.017, 10.11], [10.312, 0.762, 3.128], [8.739, 6.72, 1.198], [3.416, 1.483, 10.431], [6.613, 4.107, 9.428], [1.57, 6.118, 10.096], [4.278, 3.246, 8.23], [9.832, 4.759, 5.619], [2.573, 3.737, 4.399], [0.405, 3.928, 10.564], [7.552, 7.294, 9.698]], "O": [[1.904, 0.656, 9.514], [4.405, 4.836, 0.636], [5.1, 7.528, 0.75], [1.643, 5.075, 0.994], [7.729, 8.427, 0.954], [9.892, 1.259, 4.885], [1.512, 7.471, 3.004], [9.936, 6.145, 6.941], [9.234, 3.695, 1.684], [2.406, 3.051, 8.101], [0.442, 0.935, 7.239], [7.688, 6.932, 7.837], [8.706, 7.256, 4.861], [2.493, 9.909, 4.396], [3.816, 0.374, 1.705], [3.347, 6.594, 9.666], [2.355, 8.14, 7.498], [6.888, 6.549, 2.836], [1.411, 8.213, 10.305], [6.034, 0.075, 0.367], [7.454, 2.137, 10.091], [3.044, 4.998, 2.974], [8.482, 9.353, 6.492], [4.66, 0.677, 4.601], [6.526, 5.63, 5.711], [2.897, 2.791, 1.309], [8.729, 0.765, 1.814], [0.539, 4.971, 8.952], [9.989, 2.094, 10.161], [8.725, 1.998, 7.262], [9.436, 6.884, 9.996], [8.563, 4.599, 4.157], [5.715, 9.345, 2.694], [0.609, 7.93, 5.274], [6.713, 0.178, 8.366], [4.222, 9.114, 8.791], [9.958, 6.194, 2.555], [6.05, 5.962, 9.529], [4.672, 6.631, 7.284], [9.801, 9.098, 2.837], [7.084, 0.437, 5.137], [1.047, 0.665, 1.635], [9.929, 9.827, 10.505], [6.233, 2.899, 4.804], [10.377, 8.31, 7.899], [6.162, 1.359, 2.685], [5.421, 9.329, 6.427], [0.197, 3.403, 6.432], [8.491, 4.313, 9.023], [4.86, 1.768, 9.272], [5.887, 4.111, 7.636], [3.085, 0.798, 6.624], [0.569, 4.367, 3.581], [3.975, 4.345, 5.595], [3.566, 7.524, 5.217], [2.444, 1.84, 4.019], [1.906, 5.692, 6.637]], "Si": [[4.722, 6.235, 10.419], [6.099, 1.411, 4.332], [10.076, 1.915, 6.321], [3.092, 4.378, 1.476], [9.651, 4.574, 2.989], [6.239, 1.059, 9.631], [3.089, 0.697, 5.0], [5.395, 0.15, 1.906]]}}, "run_times": ["melt and quench on the learned potential PET-MAD-S 1.6 (with VASP's single points, to correct its pressure), 6 runs (100 to 103 atoms): 6,308 to 7,014 s each on 4 vCPUs (AMD EPYC).", "r²SCAN+rVV10 relaxation in VASP, 6 runs (100 to 103 atoms): 211 to 345 s each on 16 vCPUs (AMD EPYC).", "r²SCAN response to a field in VASP, 4 runs (100 to 103 atoms): 522 to 887 s each on 16 vCPUs (AMD EPYC, Intel Xeon).", "r²SCAN+rVV10 force constants in VASP, 4 runs (100 to 103 atoms): 385 to 610 s each on 16 vCPUs (AMD EPYC, Intel Xeon).", "r²SCAN+rVV10 elastic constants in VASP, 6 runs (100 to 103 atoms): 539 to 919 s each on 16 vCPUs (AMD EPYC, Intel Xeon).", "HSE06 levels in VASP, 4 runs (100 to 103 atoms): 106 to 130 s each on 16 vCPUs (AMD EPYC).", "r²SCAN optical spectrum in VASP, 4 runs (100 to 103 atoms): 313 to 546 s each on 16 vCPUs (AMD EPYC, Intel Xeon)."]}